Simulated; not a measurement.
{"formula": "TaSi2", "space_group": "P6_422", "property": "relaxed structure and ground state", "method": {"name": "HSEsol", "program": "dft", "in_general": "The crystal is relaxed with density functional theory in a plane-wave PAW code, using HSEsol, a hybrid of PBEsol with a quarter of exact exchange at short range, with spin. DFT starts from a learned potential's guess (PET-MAD or PET-OMat) where that lies near the starting structure, and from the starting structure too where the guess goes far. A few collinear magnetic orders are tried wherever a moment survives, and the relaxation keeps the starting symmetry unless such an order lowers it. All this is at 0 K, for perfectly ordered crystals, without zero-point energy, spin–orbit coupling, a Hubbard U or long-range dispersion forces. Here r²SCAN relaxes each crystal first and searches its magnetic orders. HSEsol then relaxes it again on a coarser k-mesh, and its energy is corrected to the usual mesh by the change that r²SCAN shows between the two. In HSE06, where we tested it, that leaves an error of about 2 meV per atom in an insulator, and up to 20 in a metal. Where both functionals give a crystal no moments and a gap of over 0.15 eV, and r²SCAN shows that the coarser mesh displaces its structure, that is corrected in the same way.", "caveats": ["HSEsol keeps HSE06's screening length, which HSE06's authors chose partly by its agreement with 13 solids' measured band gaps."]}, "notes": ["HSEsol began from r²SCAN's result, and ran on a coarser k-mesh. Its energy is corrected to the usual mesh by the change that r²SCAN shows between the two, which in a metal leaves it uncertain by 5 to 20 meV per atom."], "values": {"volume_Å3_per_atom": 14.15, "density_g_per_cm3": 9.27, "formation_energy_eV_per_atom": -0.595, "band_gap_eV": 0.0, "magnetic_order": "none"}, "structure": {"cell": {"a": 4.747, "c": 6.527}, "sites": [["Ta", "3c", 0.5, 0, 0], ["Si", "6i", 0.1588, 0.3176, 0]], "relaxed_in": "HSEsol", "starting_structure": "a measured one from the Crystallography Open Database", "before_relaxation": {"space_group": "P6_422", "cell": {"a": 4.784, "c": 6.57}, "sites": [["Ta", "3c", 0.5, 0, 0], ["Si", "6i", 0.159, 0.318, 0]]}}, "measured": ["Measured at an unlisted temperature: a = 4.784 Å and c = 6.570 Å (Materials Research Society Symposia Proceedings 646 N4.3.1, 2001; COD 1532207). The relaxed volume is 2.2% smaller. In the measured cell, the relaxed fractional coordinates put every atom within 0.01 Å of its measured place."], "notes_on_the_results": {"notes": ["Relaxed TaSi₂: space group P6_422, 9 atoms in the primitive cell, 14.15 Å³ per atom, 9.27 g/cm³", "Neighbours: Ta has 10 Si (4 at 2.59, 4 at 2.71 and 2 at 2.81 Å) and 4 Ta at 3.22 Å. Si has 5 Si (2 at 2.54, 1 at 2.61 and 2 at 2.81 Å) and 5 Ta (2 at 2.59, 2 at 2.71 and 1 at 2.81 Å).", "Formation energy: −0.595 eV per atom, from bcc Ta (space group Im-3m) and Si (space group Fd-3m).", "Magnetism: no moments. No lower state with moments came from a search in r²SCAN, or from a start with high spins in HSEsol.", "r²SCAN had relaxed the crystal to 14.41 Å³ per atom.", "Band gap (HSEsol): none, so it is a metal."]}, "run_times": {"this_calculation": ["r²SCAN single point, 7 runs (9 atoms): from 4 s (108 k-points) to 29 s (384 k-points, spin-polarised, light settings) on 4 vCPUs, summing to 88 s.", "r²SCAN relaxation (9 atoms, 384 k-points, 5 steps): 16 s on 4 vCPUs (Intel Xeon Platinum 8488C).", "HSEsol single point, 3 runs (9 atoms, 108 k-points): from 18 s to 80 s (spin-polarised) on 16 vCPUs (Intel Xeon), summing to 2.7 min.", "HSEsol relaxation (9 atoms, 108 k-points, 5 steps): 2.7 min on 16 vCPUs (Intel Xeon).", "Together these used 93 vCPU-minutes."]}}